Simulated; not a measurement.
{"formula": "NdEr3S6", "space_group": "P2_1/m", "property": "point defect", "of": {"defect": "interstitial Er"}, "method": {"name": "HSE06 supercell at one k-point, with the atoms held where r²SCAN left them after a search in PBEsol, and corrected for its size, with the 4f electrons of Er held in the core, as many as Er³⁺ has", "program": "VASP 6.6.1, with our DFT code for the band gap and the permittivities, and pydefect 0.10.1 for the correction", "known_error": "This sort of defect wasn't checked systematically, but donors' levels deeper than 0.1 eV were 0.3 eV from measured ones on average, and anion vacancies' 0.5 eV; any level at which the 4f shell of Er gains or loses an electron is missing, and so is any charge that needs one."}, "notes": ["Charges from +3 to +1 were calculated, in a supercell of 60 atoms whose images lie 11.0 Å apart. There, at one mean-value k-point, away from Γ, VASP relaxed six defect structures with PBEsol, and then, with r²SCAN, the best at each charge that the defect held. A relaxation stops, often at its first step in the second functional, once it is predicted to gain under 4 meV more in the first or 8 meV in the second, and that gain is counted. One that runs out of steps may have up to 50 meV left. The size correction (after Kumagai and Oba) uses a static permittivity of 14.3 to 16.9 by axis.", "Only its likeliest places were calculated, so a lower one may have been missed. Only the nearest neighbours are listed, so longer bonds may be left out.", "The remaining notes are on the crystal's structure and ground state.", "Nd and Er are calculated as trivalent, with their 4f electrons held in the core, so those moments and levels are left out. Their PAW files are pslibrary's, regenerated with an added f projector that was set by agreement with VASP.", "The gap in r²SCAN is typically 20 to 30% too narrow, by our tests."], "caution": "Some of these results are doubtful; see the notes after them.", "structure": {"cell": {"a": 10.992, "b": 3.952, "c": 11.262, "beta": 108.85}, "sites": [["Nd", "2e", 0.0492, 0.25, 0.1952], ["Er", "2e", 0.1614, 0.25, 0.5868], ["Er", "2e", 0.4412, 0.25, 0.3328], ["Er", "2e", 0.6801, 0.25, 0.0019], ["S", "2e", 0.1186, 0.25, 0.9635], ["S", "2e", 0.3944, 0.25, 0.5584], ["S", "2e", 0.4777, 0.25, 0.1117], ["S", "2e", 0.7343, 0.25, 0.7719], ["S", "2e", 0.8027, 0.25, 0.2513], ["S", "2e", 0.9182, 0.25, 0.5932]], "relaxed_in": "r²SCAN", "starting_structure": "a calculated one from the Materials Project"}, "values": {"host_band_gap_eV": 1.8, "stable_charges": null, "transition_levels": [{"charges": "+3/+2", "above_valence_band_eV": null, "below_conduction_band_eV": null}, {"charges": "+2/+1", "above_valence_band_eV": null, "below_conduction_band_eV": null}, {"charges": "+1/0", "above_valence_band_eV": null, "below_conduction_band_eV": null}]}, "ground_state": {"method": "r²SCAN", "program": "our DFT code", "energy_above_hull_meV_per_atom": 0, "magnetic_order_without_4f_moments": "none"}, "notes_on_the_results": {"notes": ["VASP then ran HSE06 on two of the defect's structures and on the perfect cell, with the atoms held. Those are the states that were stable in r²SCAN or might become so, and the hybrid hasn't tested any other charge. The valence-band top is the perfect cell's highest level, moved by r²SCAN's step from its k-point to the true top, and the gap of 1.8 eV is HSE06's by our DFT code. The 4f electrons of Nd and Er are held in the core, so any band edge, level or trapping that they would bring is left out.", "As the Fermi level rises through the gap, the defect's charge seems to go from +3 to +2, then +1, then 0. (+3/+2) isn't settled: at a charge of +2, no state was found that holds its electron, but with a calculated band mass of 0.69 free-electron masses that would be bound too tightly for a hydrogen-like model. (+2/+1) isn't settled: at a charge of +2, no state was found that holds its electron, but with a calculated band mass of 0.69 free-electron masses that would be bound too tightly for a hydrogen-like model. (+1/0) isn't settled: at a charge of +1, a further electron may well be held like the one before it, but this method can't show by how much. It isn't known whether the defect can turn negative.", "Counting from the valence-band top, the study from r²SCAN's energies, in the same gap, has (+3/+2) not settled; (+2/+1) not settled; (+1/0) not settled. Not all of that study's levels are settled.", "At a charge of +3, it has 6 S at 2.55 to 2.90 Å.", "In HSE06 some of the charge is in a band at a charge of +2, so that state is left out.", "These further numbers aren't settled. A state at a charge of +2 isn't counted, since some of the charge is in a band. If it is counted, then by HSE06's own states, at +3 and +2, (+3/+2) lies 0.44 eV below the conduction-band bottom. The energy of so spread an electron depends on the cell. At its one k-point, the perfect crystal's lowest empty level lies 0.27 eV above the conduction-band bottom, and the electron gains up to 0.09 eV by exchange with itself."]}, "run_times": {"this_property": ["Our DFT code, r²SCAN single point (20 atoms, 24 k-points): 19 s on 4 vCPUs (Intel Xeon).", "Our DFT code, HSE06 single point (20 atoms, 48 k-points): 1.9 min on 32 vCPUs (AMD EPYC).", "Our DFT code, r²SCAN single point with band energies (20 atoms, 48 k-points, bands at 4 k-points): 24 s on 4 vCPUs (Intel Xeon).", "Our DFT code, r²SCAN DFPT Γ-point phonons, permittivity and Born charges with their ground state (20 atoms, 48 k-points, 336-point k-mesh for the field's response in a reduced basis): 34 min on 16 vCPUs (Intel Xeon).", "pydefect, finite-size charge corrections, 9 runs: 2 to 4 s each on 4 vCPUs (AMD EPYC), summing to 24 s.", "Its runs, timed or not, include those on the perfect crystal, and the semilocal search for the defect's structures."]}}